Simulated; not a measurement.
{"formula": "Sr2Pd2Ge", "space_group": "Fdd2", "property": "surface energy and work function", "of": {"face": "(1 1 1)", "terminations": ["half a plane of SrPd, with Sr at 0.41 Å beneath it as cut", "half a plane of SrPd, with Sr at 0.75 Å beneath it as cut"]}, "method": {"name": "r²SCAN on a slab", "program": "dft", "known_error": "In our r²SCAN tests, work functions were 0.2 eV too low on average and up to 0.7 (37 faces of 16 crystals), and five elements' mean surface energies within 21% of measurement; compounds' are untested."}, "notes": ["The surface stress is rough: in our test on one face of a metal, it went from 0.8 to 1.9 N/m with the mesh and the thickness.", "The cut leaves half of one plane on each side, and a face that ends in a whole plane can have very different values.", "The slab's two sides differ, so its energy and stress are their means, and any pair of numbers is in the order of the terminations.", "The slab is bare and stoichiometric. A learned potential (PET-OMat) chose its cut and starting positions, from which r²SCAN relaxed it, with its middle held. A reconstruction may have been missed, and no other thickness was tried."], "structure": {"cell": {"a": 10.353, "b": 15.76, "c": 5.863}, "sites": [["Sr", "16b", 0.0834, 0.2025, 0], ["Pd", "16b", 0.0911, 0.1268, 0.4974], ["Ge", "8a", 0, 0, 0.2716]], "relaxed_in": "r²SCAN", "starting_structure": "a calculated one, made by putting other elements into a structure from the Materials Project or the Crystallography Open Database and relaxing it with the learned potential PET-OMat", "slab": {"atoms": 60, "thickness_A": 14.6, "surface_cell": {"a": 8.41, "b": 11.9, "gamma": 99.9}}}, "values": {"mean_surface_energy_J_per_m2": 0.83, "work_function_eV": [2.59, 2.52], "mean_tensile_surface_stress_averaged_over_directions_N_per_m": 1.1, "outer_atoms_move_out_from_slab_middle_A": [{"Sr": -0.09, "Pd": -0.36}, {"Sr": 0.05, "Pd": -0.23}]}, "ground_state": {"method": "r²SCAN", "program": "dft", "energy_above_hull_meV_per_atom": 0, "magnetic_order": "none"}, "notes_on_the_results": {"notes": ["The cut breaks 16.2 Sr–Pd (3.15 to 3.30 Å), 12.2 Sr–Ge (3.38 to 3.67 Å), 11.2 Sr–Sr (3.72 to 3.85 Å), 2.0 Pd–Ge (2.55 to 2.58 Å) and 2.0 Pd–Pd (2.98 Å) bonds per nm², for the two new faces together.", "Another cut of this face gives 0.77 J/m², as the mean of its two sides."]}, "run_times": {"this_property": ["The learned potential PET-OMat, first guess at the structure, which DFT may not use (10 atoms): 7 s on 4 vCPUs (AMD EPYC).", "The learned potential PET-OMat, screening and relaxations of candidate slabs, 3 runs (at most 112 atoms): from 40 s (1 face) to 2.7 min (13 faces) on 16 vCPUs, summing to 4.1 min.", "r²SCAN relaxation in a fixed cell, 2 runs (cell with vacuum): 7 s (30 atoms, 35 k-points, 5 steps) and 12 s (60 atoms, 20 k-points, 6 steps) on one H100 GPU.", "r²SCAN relaxation in a fixed cell, 5 runs (cell with vacuum, 5 steps): from 90 s (20 atoms, 49 k-points) to 6.3 min (60 atoms, 20 k-points) on 16 vCPUs (Intel Xeon), summing to 18 min.", "r²SCAN single point, 13 runs: from 41 s (10 atoms, 980 k-points) to 5.8 min (60 atoms, 40 k-points, cell with vacuum) on 16 vCPUs, summing to 34 min.", "r²SCAN single point (10 atoms, 910 k-points): 3.0 min on 4 vCPUs (AMD EPYC 9R45).", "Together these used 15 vCPU-hours and 19 s of an H100.", "These runs were for 7 cuts of its faces together."]}}